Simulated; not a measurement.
{"formula": "KMgP3O9", "space_group": "P-6c2", "property": "Seebeck coefficient against doping and temperature", "of": {"carriers": "holes"}, "method": {"name": "Boltzmann equation at a constant relaxation time, on HSE06's bands with spin–orbit coupling, as our own script fitted them to its levels and r²SCAN's", "program": "The DFT code and BoltzTraP2 26.3.1", "known_error": "In our only tests with gaps over 1 eV in r²SCAN, on three oxides and TiCoSb, whose gaps reach 2.2 eV, it fell short of all 14 measured coefficients, typically by a third. Our checks add no k-points between the lines that a note describes, so a value can occasionally be off by several times what they show, above all where many bands cross near an edge, as in a supercell."}, "notes": ["Each mass is that of one parabolic band with as many holes and the same conductivity or Seebeck coefficient.", "The values without an axis are for grains of all orientations side by side.", "While one sign of carrier conducts, the coefficient depends on how the relaxation time changes with energy, and not on its length. The second set of values has scattering in proportion to the density of states, which in doped crystals missed measurements by more, nearly always falling short, and sometimes had the wrong sign.", "Doping only moves the Fermi level in the static crystal's bands, which is crude at 10²¹ per cm³. Phonon drag and polarons are left out, and whether the crystal can be so doped or so heated isn't calculated.", "The remaining notes are on the crystal's structure and ground state.", "A real form can lie above another if it is made at high pressure or temperature. DFT can also misrank two forms, as r²SCAN puts rutile above anatase, and hcp Co above bcc.", "The gap in r²SCAN is typically 20 to 30% too narrow, by our tests."], "caution": "Some of these results are doubtful; see the notes after them.", "structure": {"cell": {"a": 6.623, "c": 9.822}, "sites": [["K", "2a", 0, 0, 0], ["Mg", "2c", "1/3", "2/3", 0], ["P", "6k", 0.4416, 0.049, 0.25], ["O", "6k", 0.4275, 0.2839, 0.25], ["O", "12l", 0.0741, 0.4115, 0.12]], "relaxed_in": "r²SCAN", "starting_structure": "a measured one from the Crystallography Open Database"}, "values": {"net_doping_per_cm3": [1e+18, 1e+19, 1e+20, 1e+21], "seebeck_coefficient_microvolt_per_K": {"300 K": [705, 507, 308, 111], "600 K": [760, 562, 363, 165], "900 K": [793, 595, 396, 198]}, "seebeck_coefficient_with_scattering_by_density_of_states_microvolt_per_K": {"300 K": [706, 507, 309, 109], "600 K": [746, 548, 349, 145], "900 K": [770, 572, 373, 171]}, "seebeck_coefficient_by_axis_microvolt_per_K": {"a": {"300 K": [696, 498, 299, 101], "600 K": [753, 555, 356, 161], "900 K": [796, 597, 399, 204]}, "c": {"300 K": [709, 511, 312, 114], "600 K": [762, 564, 365, 167], "900 K": [792, 594, 395, 196]}}, "conductivity_over_relaxation_time_1e18_per_ohm_m_s": {"300 K": [0.0086, 0.086, 0.85, 7.9], "600 K": [0.0074, 0.074, 0.73, 6.9], "900 K": [0.0061, 0.061, 0.6, 5.6]}, "conductivity_over_relaxation_time_by_axis_1e18_per_ohm_m_s": {"a": {"300 K": [0.0038, 0.038, 0.37, 3.2], "600 K": [0.003, 0.03, 0.3, 2.7], "900 K": [0.0024, 0.024, 0.24, 2.2]}, "c": {"300 K": [0.018, 0.18, 1.8, 17], "600 K": [0.016, 0.16, 1.6, 15], "900 K": [0.013, 0.13, 1.3, 12]}}, "fermi_level_below_the_valence_band_top_eV": {"300 K": [-0.16, -0.1, -0.04, 0.04], "600 K": [-0.36, -0.24, -0.12, 0.02], "900 K": [-0.58, -0.4, -0.22, -0.03]}, "conductivity_mass_in_electron_masses": {"300 K": [3.3, 3.3, 3.3, 3.5], "600 K": [3.8, 3.8, 3.8, 4.1], "900 K": [4.6, 4.6, 4.7, 5.0]}, "seebeck_mass_in_electron_masses": {"300 K": [5.2, 5.2, 5.1, 4.1], "600 K": [3.9, 3.9, 3.9, 3.5], "900 K": [3.4, 3.4, 3.4, 3.2]}, "highest_power_factor_over_relaxation_time_1e10_W_per_m_K2_s": {"300 K": 12, "600 K": 19, "900 K": 22}, "doping_at_that_power_factor_per_cm3": {"300 K": 4e+20, "600 K": 8e+20, "900 K": 1e+21}, "seebeck_coefficient_at_that_power_factor_microvolt_per_K": {"300 K": 179, "600 K": 182, "900 K": 198}, "gap_of_these_bands_eV": 7.01}, "ground_state": {"method": "r²SCAN", "program": "dft", "energy_above_hull_meV_per_atom": 6, "magnetic_order": "none"}, "notes_on_the_results": {"notes": ["The bands are r²SCAN's, corrected by a fit to HSE06's own levels at 36 k-points. Near the edges the fit misses a point that is left out of it by about 1 meV, on average.", "The bands have a gap of 7.01 eV, against a gap of 5.83 eV in r²SCAN with spin–orbit coupling.", "Within 0.3 eV of their top, the valence bands have maxima at M (one valley), at K (2 valleys, 0.14 eV lower), at L (3 valleys, in one spin–orbit branch, 0.21 eV lower) and at M (3 valleys, 0.27 eV lower). Valleys with a barrier of under 15 meV between them count as one. Where the coupling parts the spins, a valley that is named for a point may lie beside it. Where two bands cross, the interpolation can make the crossing look like a valley.", "The sums count the calculated bands' states within 1.2 eV of the band edges, with BoltzTraP2's limit on the Fermi function's argument (fd._FD_XMAX) set to 60. For the second set, our script finds the mean squared velocity at each energy in bins of 0.005 meV, on up to eight randomly shifted k-meshes.", "BoltzTraP2 interpolated the bands from 171 k-points that symmetry leaves distinct, and misses further points near the edges by about 1 meV. The crystal's lattice planes lie up to 9.8 Å apart, so each k-point near a band edge was put on a line of 16 across the zone, at right angles to those planes. As a check, the sums were repeated with lines of half as many, and with a Fourier series that is smoother from one line to the next, each time with other random shifts. That changes the given tables of Seebeck coefficients and conductivities by 4% or less, with a coefficient's size taken as at least 86 μV/K and at most 500.", "The highest power factor is sought among the dopings of 10¹⁷ to 10²¹ per cm³ that give the coefficient the carriers' own sign, and leave the Fermi level within 0.5 eV of the gap. At 900 K it is still rising at one of those limits.", "The remaining notes are on the crystal's structure and ground state.", "The crystal lies 6 meV per atom above another structure of this formula, one from our own calculations in space group R3."]}, "run_times": {"this_property": ["r²SCAN+SOC single point with band energies, 4 runs (28 atoms, 48 k-points): from 30 s (bands at 6 k-points) to 2.1 min (bands at 48 k-points) on 16 vCPUs (Intel Xeon), summing to 5.2 min.", "Gaussian-process model of a hybrid's correction to the bands, 3 runs: 1 to 2 s each on 4 vCPUs (AMD EPYC), summing to 5 s.", "HSE06+SOC single point with band energies, 5 runs (28 atoms, 18 k-points, bands at 6 k-points, light settings): 4.4 to 7.6 min each on 32 vCPUs (Intel Xeon), summing to 29 min.", "r²SCAN+SOC single point with band energies, 2 runs (28 atoms, 48 k-points, bands at 50 k-points): 2.1 to 2.6 min each on 16 vCPUs (Intel Xeon).", "BoltzTraP2, band interpolation and Boltzmann transport, 3 runs (28 atoms, 24 bands): from 32 s to 48 s (both of those: 171 irreducible k-points) on 4 vCPUs (AMD EPYC), summing to 1.9 min.", "BoltzTraP2, band interpolation and search for valleys (28 atoms, 24 bands, 77 irreducible k-points): 3 s on 4 vCPUs (AMD EPYC).", "Together these used 18 vCPU-hours."]}}